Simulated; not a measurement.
{"formula": "RbKAgBr3", "space_group": "P2_1/m", "property": "spin–orbit splittings at the band edges", "method": {"name": "r²SCAN with spin–orbit coupling", "program": "dft", "known_error": "In our tests on 11 semiconductors with no atom heavier than tellurium, r²SCAN's split-off energies were typically 5% under the measured ones (in Carrier and Wei, arXiv:cond-mat/0403409), while its gaps are usually too narrow, and its spin splittings have had only one test against measurement (Sakano et al., arXiv:1205.3005)."}, "notes": ["The bands, and so the gap, were made self-consistent with spin–orbit coupling, with no atom moved.", "The crystal has an inversion, which with time reversal keeps every level twofold, so no band's spins are split.", "The remaining notes are on the crystal's structure and ground state.", "r²SCAN+rVV10 puts Cu's and Ag's filled d levels too high, so such a compound's gap is typically 1 to 2 eV too narrow, and can close."], "structure": {"cell": {"a": 9.658, "b": 4.468, "c": 9.949, "beta": 102.94}, "sites": [["Rb", "2e", 0.188, 0.25, 0.2196], ["K", "2e", 0.6584, 0.25, 0.1519], ["Ag", "2e", 0.0803, 0.25, 0.5842], ["Br", "2e", 0.0946, 0.25, 0.8549], ["Br", "2e", 0.5683, 0.25, 0.8221], ["Br", "2e", 0.7874, 0.25, 0.4897]], "relaxed_in": "r²SCAN+rVV10", "starting_structure": "a calculated one from the Alexandria database"}, "values": {"r²SCAN_gap_without_the_coupling_eV": 2.99, "r²SCAN_gap_with_the_coupling_eV": 2.9, "valence_top_at": "Γ", "conduction_bottom_at": "Γ", "valence_spin_splitting_meV": 0, "valence_spin_splitting_coefficient_α_eV_Å": 0, "conduction_spin_splitting_meV": 0, "conduction_spin_splitting_coefficient_α_eV_Å": 0}, "ground_state": {"method": "r²SCAN+rVV10", "program": "dft", "energy_above_hull_meV_per_atom": 38, "magnetic_order": "none"}, "notes_on_the_results": {"notes": ["Without the coupling, neither edge is a threefold level that lies clear of the other bands, so no split-off energy is given."]}, "run_times": {"this_property": ["r²SCAN single point, 2 runs (12 atoms): 13 s (30 k-points) and 26 s (90 k-points) on 4 vCPUs (Intel Xeon).", "r²SCAN single point with band energies (12 atoms, 30 k-points, bands at 68 k-points): 13 s on 16 vCPUs (Intel Xeon).", "r²SCAN single point with band energies (12 atoms, 30 k-points, bands at 21 k-points): 22 s on 4 vCPUs (Intel Xeon).", "r²SCAN+SOC single point with band energies (12 atoms, 30 k-points, with a search for the band edges over many further k-points): 19 s on 16 vCPUs (Intel Xeon).", "Together these used 13 vCPU-minutes."]}}